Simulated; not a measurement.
{"formula": "AgCrTaS4", "space_group": "Imma", "property": "plasma frequency and Fermi velocity", "method": {"name": "r²SCAN", "program": "The DFT code and BoltzTraP2 26.3.1", "known_error": "In our tests on 28 metals, its plasma frequencies missed the measured ones by 13% in the median and were mostly too high, most of all in the magnets Fe and FeSn, at 1.7 and 2.6 times the measured."}, "notes": ["BoltzTraP2 interpolated the bands from 320 irreducible k-points. The sums over the Fermi surface are at 300 K, without spin–orbit coupling. The plasma frequency is Drude's, unscreened. All electrons are taken to have one mean free path λ, which isn't calculated. Correlations that make electrons heavier are left out.", "These are the figures of the magnetic order that is given, and can change much with that order.", "The remaining notes are on the crystal's structure and ground state.", "Without a U, r²SCAN can turn an insulating sulfide or selenide with moments into a metal, as r²SCAN did GaV₄S₈ in our tests, though most such metals had no gap in HSE06 either.", "r²SCAN can give a metal moments that are too large, or that the real one lacks, and can choose the wrong order."], "structure": {"cell": {"a": 7.084, "b": 7.443, "c": 10.447}, "sites": [["Ag", "4e", 0, 0.25, 0.6274], ["Cr", "4a", 0, 0, 0], ["Ta", "4c", 0.25, 0.25, 0.25], ["S", "8h", 0, 0.0174, 0.235], ["S", "8i", 0.225, 0.25, 0.0154]], "relaxed_in": "r²SCAN", "starting_structure": "a calculated one from the Alexandria database"}, "values": {"plasma_frequency_eV": 2.47, "rms_fermi_velocity_1e5_m_per_s": 3.57, "resistivity_times_mean_free_path_1e-16_ohm_m2": 30.7, "lowest_plasma_frequency_eV": 1.88, "highest_plasma_frequency_eV": 3.22, "resistivity_times_mean_free_path_along_best_axis_1e-16_ohm_m2": 20.2, "resistivity_times_mean_free_path_along_worst_axis_1e-16_ohm_m2": 46.5, "spin_polarisation_of_current_percent": 21}, "ground_state": {"method": "r²SCAN", "program": "dft", "energy_above_hull_meV_per_atom": 69, "magnetic_order": "ferromagnetic"}, "notes_on_the_results": {"notes": ["The plasma frequency is 3.22 eV along a, 2.09 along c and 1.88 along b, with a root mean square of 2.47.", "The resistivity times λ is 20.2 × 10⁻¹⁶ Ω m² along a, 37.4 along c and 46.5 along b, with a harmonic mean of 30.7.", "The mean plasma frequency is 1.92 eV for the majority spin and 1.55 eV for the minority spin, which add in squares. In these sums the two spins have 0.27 and 0.09 states per eV and atom, with root-mean-square velocities of 3.21 and 4.47 × 10⁵ m/s. With one relaxation time, the current's spin polarisation is 21%, in favour of the majority spin."]}, "run_times": {"this_property": ["r²SCAN single point with band energies, 5 runs (14 atoms, 384 k-points, spin-polarised): from 24 s (bands at 58 k-points) to 62 s (bands at 320 k-points) on 16 vCPUs (AMD EPYC), summing to 3.5 min.", "BoltzTraP2, band interpolation and Boltzmann transport, 3 runs (14 atoms, 8 bands): from 3 s (58 irreducible k-points) to 4 s (320 irreducible k-points) on 4 vCPUs (AMD EPYC), summing to 10 s.", "Together these used 56 vCPU-minutes."]}}